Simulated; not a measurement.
{"formula": "LaYbSe3", "space_group": "Cmcm", "property": "band gap", "method": {"name": "HSE06, without phonons or spin–orbit coupling", "program": "dft", "known_error": "We have no test on such magnets, and in our tests on 44 magnetic insulators of 3d metals HSE06 missed the measured gap by 0.7 eV on average."}, "notes": ["Whether the gap is direct is judged in the zone of the magnetic cell, which is twice as large as the crystal's primitive cell and folds its bands.", "HSE06 with spin–orbit coupling isn't set up here for magnets.", "Spin–orbit coupling, which is left out, splits a partly filled f shell, and may change this gap markedly.", "The remaining notes are on the crystal's structure and ground state.", "r²SCAN binds trivalent Yb too weakly, by about 0.6 eV for each Yb atom beyond its usual error, and divalent YbCl₂ by 0.4, in our tests against measurement. It also puts Yb's filled 4f levels too high, which narrows the gap of a compound of divalent Yb or closes it.", "r²SCAN+rVV10 can give a metal moments that are too large, or that the real one lacks, and can choose the wrong order."], "caution": "The crystal's structure or ground state is in some doubt; see the notes after the results.", "structure": {"cell": {"a": 4.095, "b": 13.018, "c": 10.036}, "sites": [["La", "4c", 0, 0.2524, 0.25], ["Yb", "4a", 0, 0, 0], ["Se", "4c", 0, 0.9178, 0.25], ["Se", "8f", 0, 0.3562, 0.5634]], "relaxed_in": "r²SCAN+rVV10", "starting_structure": "a measured one from the Crystallography Open Database"}, "values": {"band_gap_eV": 1.12, "gap_type": "indirect", "least_direct_gap_eV": 1.2, "band_gap_with_spin_orbit_eV": null, "sizes_of_the_largest_moments_within_atomic_spheres_μB": {"Yb": 0.95}}, "ground_state": {"method": "r²SCAN+rVV10", "program": "dft", "energy_above_hull_meV_per_atom": 34, "band_gap_eV": 0.0, "band_gap_with_spin_orbit_eV": 0.0, "magnetic_order": "antiferromagnetic"}, "notes_on_the_results": {"notes": ["The structure was relaxed as a metal's, since r²SCAN+rVV10 leaves it no gap.", "The remaining notes are on the crystal's structure and ground state.", "Learned potentials relaxed some other structures of this formula and put them higher, and DFT didn't calculate them, so one may still be lower.", "With an open 4f shell on Yb, the crystal may really have a gap: in our tests r²SCAN left none in NaYbS₂, to which HSE06 gave 2.2 eV.", "Spin–orbit coupling takes the ground state's density of states at the Fermi level from 0.30 to 0.41 per eV per atom."]}, "run_times": {"this_property": ["HSE06 single point with band energies, 2 runs (20 atoms, 36 k-points, spin-polarised): 1.7 h (bands at 8 k-points) and 1.8 h (bands at 7 k-points) on 32 vCPUs (AMD EPYC)."]}}